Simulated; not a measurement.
{"formula": "Ra2LaBiO6", "space_group": "R-3", "property": "refractive index and optical absorption", "method": {"name": "r²SCAN by independent particles, moved to HSE06's gap, without excitons, local fields, phonons or spin–orbit coupling", "program": "dft", "known_error": "In our tests on 54 crystals with direct gaps over 1.2 eV, it missed the refractive index measured below the gap by 3% on average, while Abbe numbers were about a quarter too high, and absorption near the edge was often only half the measured."}, "notes": ["If p, d or f levels of Bi form a band edge, spin–orbit coupling mixes them, which can brighten a weak or forbidden transition, though not one that parity forbids. r²SCAN misplaces the f levels of La, so the transitions from or to them are unreliable.", "The onsets share the error of HSE06's gap. In our tests on 150 semiconductors to which it gave 1 to 4 eV, HSE06 missed the measured gap by 0.3 eV on average, and was up to about 1 eV too narrow in ionic ones.", "Coordinates of k are in the reciprocal axes of the conventional cell.", "The remaining notes are on the crystal's structure and ground state.", "Nearly all the compounds of Ra from which the hull is built are copies of like elements' compounds, so a missing competing phase is likelier than usual.", "The gap in r²SCAN is typically 20 to 30% too narrow, by our tests."], "values": {"refractive_index_at_long_wavelengths": 2.05, "electronic_permittivity": 4.19, "refractive_index_at_589_nm": 2.1, "refractive_index_at_589_nm_by_polarisation": {"across c": 2.11, "along c": 2.1}, "birefringence_at_long_wavelengths": 0.012, "birefringence_at_589_nm": 0.013, "abbe_number": 25, "onset_of_direct_absorption_at_1_per_μm_eV": 4.06, "onset_above_band_gap_eV": 0.45, "onset_of_direct_absorption_at_10_per_μm_eV": 4.32, "direct_absorption_at_589_nm_per_μm": 0, "efficiency_of_an_ideal_solar_cell_0.5_μm_thick_by_direct_absorption_percent": 0.1}, "structure": {"cell": {"a": 6.308, "c": 15.329}, "sites": [["Ra", "6c", 0, 0, 0.2509], ["La", "3a", 0, 0, 0], ["Bi", "3b", 0, 0, 0.5], ["O", "18f", 0.0203, 0.4697, 0.246]], "relaxed_in": "r²SCAN", "starting_structure": "a guess, made by putting other elements into another crystal's structure, with its cell estimated from like compounds, by learned potentials and a fit to DFT's volumes"}, "ground_state": {"method": "r²SCAN", "program": "dft", "energy_above_hull_meV_per_atom": 0, "magnetic_order": "none"}, "notes_on_the_results": {"notes": ["Every transition is moved up by 1.01 eV, which makes the least direct gap 3.76 eV, as in HSE06. The band gap in HSE06 is 3.61 eV, and without phonons nothing is absorbed between the two.", "The transition across r²SCAN's least direct gap, at the zone-boundary point k = (0, 0.5, 1), is forbidden or nearly so: its Kane energy 2|p|²/m is under 0.01 eV. The first transition at that point whose mean Kane energy is 1 eV or more lies 0.42 eV higher.", "Direct absorption that is under 1 per μm, but can still matter in a thick piece, begins at the least direct gap of 3.76 eV.", "The polarisations' onsets lie close together: their spread, from where one reaches 1 per μm to where all do, is 0.05 eV.", "Up to 11 eV, the mean ε₂, smoothed by 0.1 eV, has peaks of 4.2 at 4.8 eV and 7.9 at 7.9 eV.", "Spin–orbit coupling, which is left out, narrows the band gap by 0.08 eV, but hardly changes the least direct one."]}, "run_times": {"this_property": ["HSE06 single point with band energies (10 atoms, 4×4×4 k-mesh, bands at 2 k-points): 38 s on 16 vCPUs (Intel Xeon).", "r²SCAN single point with independent-particle optics, 2 runs (10 atoms, 98 k-points): 14 s (1 k-point for the optics, 40 empty bands) and 6.1 min (58 empty bands, k·p interpolation between the k-points) on 4 vCPUs (Intel Xeon).", "Together these used 35 vCPU-minutes."]}}